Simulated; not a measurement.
{"formula": "Pd4Pt3Zn2", "space_group": "C2/m", "property": "orbital make-up of the electronic states", "method": {"name": "r²SCAN, with Löwdin's projections of the states", "program": "our DFT code", "known_error": "In our tests on 61 crystals, our DFT code and VASP agreed within 0.05 eV on a centre and 1 point on a share nine times in ten, but another choice of orbitals often changes a share by 10 to 60% of itself, and typically moves a centre by 0.1 eV, or by 0.3 for an early metal's d and 0.7 for a metal's p."}, "notes": ["Our DFT code projects the states on free atoms' orbitals, made orthogonal by Löwdin's method, and our own script averages over energy, so counts and shares are approximate.", "A shell's centre is the mean energy of the middle 80% of its filled states, over all its element's atoms, and its marks are the means around their 10% and 90% points. Its count includes its share of the bonds, so a formally empty shell has one too.", "In our tests against measurement (in arXiv:1505.05245 and arXiv:2007.11150), r²SCAN put the d states of Zn and Cd 1.6 to 3.2 eV too high.", "Energies are from the Fermi level, and states are counted down to −12 eV, or −17 for Zn 3d. A shell may have gaps between its marks, so its centre is a mean and needn't be a level. Weight in a distant band can pull a mark far out, and the centre too.", "Densities of states are of both spins, and are converged to about 5%, except beside narrow peaks and in dips. Those at the Fermi level are averaged over about 0.1 eV, so beside a steep edge they take in its tail.", "The rest of the states lies in shells that aren't named, such as most elements' outer s, or in no orbital, as between the atoms. Most metals' empty p shells aren't projected on, so their neighbours' counts and shares take in part of that weight.", "These states are calculated without spin–orbit coupling, which would split Pt 5d."], "structure": {"cell": {"a": 11.808, "b": 3.935, "c": 6.003, "beta": 108.97}, "sites": [["Pd", "4i", 0.2233, 0, 0.3232], ["Pd", "4i", 0.445, 0, 0.6684], ["Pt", "2a", 0, 0, 0], ["Pt", "4i", 0.1165, 0, 0.6814], ["Zn", "4i", 0.338, 0, 0.9967]], "relaxed_in": "r²SCAN", "starting_structure": "a calculated one from the Alexandria database"}, "values": {"filled_shells": {"Pd 4d": {"electrons_per_atom": 9.3, "centre_eV": -2.76, "lower_mark_eV": -5.0, "upper_mark_eV": -0.8}, "Pt 5d": {"electrons_per_atom": 9.1, "centre_eV": -2.99, "lower_mark_eV": -5.3, "upper_mark_eV": -0.7}, "Zn 3d": {"electrons_per_atom": 10.0, "centre_eV": -7.09, "lower_mark_eV": -7.4, "upper_mark_eV": -6.1}}, "states_at_the_fermi_level_per_eV_per_atom": 0.86, "mean_states_per_eV_per_atom_in_ranges_from_the_fermi_level": {"−1.5 to 0 eV": 1.31, "−0.3 to 0 eV": 0.9, "0 to 0.3 eV": 0.66, "0 to 1.5 eV": 0.36}, "shares_at_the_fermi_level_percent": {"Pd 4d": 44, "Pt 5d": 42, "the rest": 13}, "states_at_the_fermi_level_per_eV_per_atom_of_its_element": {"Pd 4d": 0.86, "Pt 5d": 1.1, "Zn 3d": 0.012}}, "ground_state": {"method": "r²SCAN", "program": "our DFT code", "energy_above_hull_meV_per_atom": 23, "magnetic_order": "none"}, "notes_on_the_results": {"notes": ["Within 1.5 eV of the Fermi level the density of states, per eV and atom and averaged over about 0.1 eV, is highest (1.88) at −0.95 eV. Within 1.5 eV of the Fermi level it is lowest (0.26) at +0.80 eV."]}, "run_times": {"this_property": ["Our DFT code, r²SCAN single point with density of states (9 atoms, 600 k-points, 3,888-point k-mesh for the density of states): 58 s on 16 vCPUs (AMD EPYC)."]}}